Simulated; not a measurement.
{"formula": "ZrO2", "space_group": "Pbca", "property": "doping limits", "method": {"name": "r²SCAN supercells of the charged native defects, at one k-point, corrected for their size, and set against HSE06's band edges", "program": "VASP 6.6.1, with our DFT code for the band edges and the permittivity, and pydefect 0.10.1 for the correction", "known_error": "Where two crystals' limits differed by 0.75 eV or more, the one with the lower value had reached the higher measured carrier density in 26 of 26 p-type pairs, mostly against three oxides, and 36 of 47 n-type ones, and in wide gaps the limits can be too hopeful by 0.7 eV or more."}, "notes": ["The limits are from vacancies of Zr and O; interstitial Zr and O; the antisites O on Zr and Zr on O. Net charges are in brackets, with any spin. With its electrons paired, each is taken at its usual charges, or, if it has none, at growing charges of both signs, up to one that is too great for it, and beyond 4 only as far as its ions' full charges lead. Unpaired electrons are tried where one of those states has a level for them. A listed state needn't be the defect's stable one anywhere in the gap, and at a high charge may include carriers that the host traps beside it. The supercell has 96 atoms, and its images lie 10.5 Å apart. There, at one mean-value k-point, away from Γ, VASP relaxed 46 defect structures with PBEsol, and then, with r²SCAN, each defect's best at each charge that it held. A relaxation stops, often at its first step in the second functional, once it is predicted to gain under 4 meV more in the first or 8 meV in the second, and that gain is counted. One that runs out of steps may have up to 50 meV left. The size correction (after Kumagai and Oba) uses a static permittivity of 22 to 28 by axis.", "A limit is the Fermi level at which the first of these native defects costs nothing, and says nothing of whether a dopant dissolves or is shallow.", "Aligned by the mean electrostatic potential, HSE06's valence-band top lies 0.73 eV below r²SCAN's, and its conduction-band bottom 0.37 eV above r²SCAN's, whose gap is 4.27 eV with the supercell's settings. HSE06 can make a gap this wide too narrow, and both limits too hopeful. In our tests the limits were up to 0.7 eV too hopeful in main-group oxides and nitrides, and the gaps fell shortest in salts, while those of titanates and a tantalate were about right. The chemical potentials are bounded by the crystal's competing phases, calculated in our DFT code with r²SCAN at 0 K, and by O₂ at 1000 K and 1 bar, with free energies from CODATA and the NIST-JANAF tables. Any lower form of its own formula is ignored.", "The remaining notes are on the crystal's structure and ground state.", "The gap in r²SCAN is typically 20 to 30% too narrow, by our tests."], "structure": {"cell": {"a": 5.099, "b": 10.092, "c": 5.27}, "sites": [["Zr", "8c", 0.247, 0.1156, 0.0342], ["O", "8c", 0.0021, 0.0222, 0.7388], ["O", "8c", 0.1277, 0.7104, 0.3742]], "relaxed_in": "r²SCAN", "starting_structure": "a calculated one from the Materials Project"}, "values": {"host_band_gap_eV": 5.38, "p_type_limit_above_valence_band_eV": 1.16, "n_type_limit_below_conduction_band_eV": null, "growth_for_these_limits": "the best for each doping"}, "ground_state": {"method": "r²SCAN", "program": "our DFT code", "energy_above_hull_meV_per_atom": 13, "magnetic_order": "none"}, "notes_on_the_results": {"notes": ["p-type limit: 1.16 eV, counted from the valence-band top into the gap. With the Fermi level there, the O vacancy (2+) costs nothing. This is in the growth that favours p-type doping most, with chemical potentials, counted from the elements at 0 K, of −8.99 eV for Zr and −1.10 eV for O, in equilibrium with O₂ gas at 1000 K and 1 bar.", "In that growth, with the Fermi level at the valence-band top, the formation energies, in the order in which the donors would pin it, are −2.32 eV for the O vacancy (2+), −4.20 eV for Zr on O (6+), −1.43 eV for interstitial Zr (5+, spin 1/2), −0.85 eV for interstitial Zr (4+), −0.76 eV for Zr on O (5+, spin 1/2), 2.87 eV for Zr on O (4+), 2.60 eV for interstitial Zr (3+, spin 1/2), 1.32 eV for the O vacancy (+, spin 1/2), 6.47 eV for Zr on O (3+, spin 1/2), 9.95 eV for Zr on O (2+), 7.02 eV for O on Zr (+, spin 1/2) and 13.81 eV for Zr on O (+, spin 1/2). Around the O vacancy (2+), its 3 nearest Zr (at first 2.05 to 2.19 Å away) move about 0.25 Å outwards.", "n-type limit: not settled, since the atoms didn't settle around one form of O on Zr (6−), which might pin first. The structures that did settle put it at −0.24 eV or more, counted from the conduction-band bottom into the gap. Only with the Fermi level at that value would the Zr vacancy (4−) cost nothing. This is with chemical potentials, counted from the elements at 0 K, of −0.44 eV for Zr and −5.38 eV for O, in equilibrium with solid ZrO (structure by analogy). The limit depends on how stable solid ZrO really is, for which only a predicted structure was used.", "In that growth, with the Fermi level at the conduction-band bottom, the formation energies, in the order in which the acceptors would pin it, are 0.97 eV for the Zr vacancy (4−), 2.82 eV for O on Zr (6−), 1.09 eV for interstitial O (2−), 5.45 eV for O on Zr (5−, spin 1/2), 4.56 eV for the Zr vacancy (3−, spin 1/2), 7.78 eV for O on Zr (4−), 10.24 eV for O on Zr (3−, spin 1/2), 4.53 eV for interstitial O (−, spin 1/2), 13.18 eV for O on Zr (2−) and 16.77 eV for O on Zr (−, spin 1/2). Around the Zr vacancy (4−), its 7 nearest O (at first 2.05 to 2.23 Å away) move about 0.2 Å outwards.", "O on Zr (2+) is left out, since it doesn't hold that charge here, and takes electrons from the valence band or from distant atoms. Zr on O (2−) and Zr on O (−) are left out, since each doesn't hold that charge here, and gives electrons to the conduction band or to distant atoms. Whether a defect holds a charge was tested only in PBEsol or r²SCAN, so a state that is left out might be held with the Fermi level between r²SCAN's band edge and HSE06's.", "The remaining notes are on the crystal's structure and ground state.", "The crystal lies 13 meV per atom above another structure of this formula, a measured one (COD 2300296) in space group P2_1/c."]}, "run_times": {"this_property": ["Our DFT code, r²SCAN single point (24 atoms, 48 k-points): 15 s on 4 vCPUs (AMD EPYC).", "Our DFT code, HSE06 single point with band energies (24 atoms, 18 k-points, bands at 3 k-points): 66 s on 16 vCPUs (AMD EPYC).", "Our DFT code, r²SCAN single point with band energies (24 atoms, 64 k-points, bands at 4 k-points): 18 s on 4 vCPUs (AMD EPYC).", "Our DFT code, r²SCAN DFPT Γ-point phonons, permittivity and Born charges with their ground state (24 atoms, 48 k-points, further k-points of its own for the field's response): 71 s on 16 vCPUs (AMD EPYC).", "pydefect, finite-size charge corrections, 69 runs: 2 to 3 s each on 4 vCPUs (AMD EPYC), summing to 2.5 min.", "Its runs, timed or not, include those on the perfect crystal, and any on an element, but not those behind its hull of competing phases."]}}